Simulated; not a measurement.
{"formula": "Mg11Pd4Pt9", "space_group": "Cmmm", "property": "orbital make-up of the electronic states", "method": {"name": "r²SCAN, with Löwdin's projections of the states", "program": "our DFT code", "known_error": "In our tests on 61 crystals, our DFT code and VASP agreed within 0.05 eV on a centre and 1 point on a share nine times in ten, but another choice of orbitals often changes a share by 10 to 60% of itself, and typically moves a centre by 0.1 eV, or by 0.3 for an early metal's d and 0.7 for a metal's p."}, "notes": ["Our DFT code projects the states on free atoms' orbitals, made orthogonal by Löwdin's method, and our own script averages over energy, so counts and shares are approximate.", "A shell's centre is the mean energy of the middle 80% of its filled states, over all its element's atoms, and its marks are the means around their 10% and 90% points. Its count includes its share of the bonds, so a formally empty shell has one too.", "Energies are from the Fermi level, and states are counted down to −12 eV. A shell may have gaps between its marks, so its centre is a mean and needn't be a level. Weight in a distant band can pull a mark far out, and the centre too.", "Densities of states are of both spins, and are converged to about 5%, except beside narrow peaks and in dips. Those at the Fermi level are averaged over about 0.1 eV, so beside a steep edge they take in its tail.", "These states are calculated without spin–orbit coupling, which would split Pt 5d."], "caution": "Some of these results are doubtful; see the notes after them.", "values": {"filled_shells": {"Pd 4d": {"electrons_per_atom": 9.6, "centre_eV": -2.83, "lower_mark_eV": -4.4, "upper_mark_eV": -1.3}, "Pt 5d": {"electrons_per_atom": 9.4, "centre_eV": -3.2, "lower_mark_eV": -4.8, "upper_mark_eV": -1.5}}, "states_at_the_fermi_level_per_eV_per_atom": 0.22, "mean_states_per_eV_per_atom_in_ranges_from_the_fermi_level": {"−1.5 to 0 eV": 0.49, "−0.3 to 0 eV": 0.26, "0 to 0.3 eV": 0.23, "0 to 1.5 eV": 0.28}, "shares_at_the_fermi_level_percent": {"Pt 5d": 23, "Pd 4d": 13, "the rest": 64}, "states_at_the_fermi_level_per_eV_per_atom_of_its_element": {"Pd 4d": 0.17, "Pt 5d": 0.13}}, "structure": {"cell": {"a": 14.051, "b": 17.95, "c": 2.969}, "sites": [["Mg", "2a", 0, 0, 0], ["Mg", "4g", 0.2188, 0, 0], ["Mg", "4i", 0, 0.1853, 0], ["Mg", "4i", 0, 0.367, 0], ["Mg", "8p", 0.2329, 0.1719, 0], ["Pd", "8q", 0.161, 0.4212, 0.5], ["Pt", "2c", 0.5, 0, 0.5], ["Pt", "8q", 0.1098, 0.0921, 0.5], ["Pt", "8q", 0.1205, 0.2681, 0.5]], "relaxed_in": "r²SCAN", "starting_structure": "a calculated one from the Alexandria database"}, "ground_state": {"method": "r²SCAN", "program": "our DFT code", "energy_above_hull_meV_per_atom": 53, "magnetic_order": "none"}, "notes_on_the_results": {"notes": ["Within 1.5 eV of the Fermi level the density of states, per eV and atom and averaged over about 0.1 eV, is highest (0.87) at the lower end of that range. Within 1.5 eV of the Fermi level it is lowest (0.22) at the Fermi level.", "The rest of the states lies in shells that aren't named, such as most elements' outer s, or in no orbital, as between the atoms. At the Fermi level it is so large that the named shells are a poor description. Most metals' empty p shells aren't projected on, so their neighbours' counts and shares take in part of that weight."]}, "run_times": {"this_property": ["Our DFT code, r²SCAN single point with density of states (24 atoms, 192 k-points, 792-point k-mesh for the density of states): 1.7 min on 16 vCPUs (Intel Xeon)."]}}